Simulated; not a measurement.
{"formula": "Ni(O2)2(SO4)2", "space_group": "P-1", "property": "magnetic moments under pressure", "method": {"name": "r²SCAN+rVV10, from cells of slightly less and more volume with the shape and atoms relaxed, at 0 K", "program": "dft", "known_error": "In our tests of r²SCAN on three strongly magnetic metals, the net moment's fall with pressure was within 12% of the measured one in two of them, but three times too small in YFe₂, and in 29 crystals whose d ln m/d ln V was 1 or more, another meta-GGA found no magnetic order in half, and typically differed by a factor of two in the rest."}, "notes": ["Its molecules, chains or layers are only weakly bound to one another, so the modulus, and any slope per GPa, is rough.", "The remaining notes are on the crystal's structure and ground state.", "r²SCAN+rVV10 can give a metal moments that are too large, or that the real one lacks, and can choose the wrong order."], "caution": "Some of these results are doubtful; see the notes after them.", "structure": {"cell": {"a": 4.406, "b": 5.669, "c": 7.889, "alpha": 92.15, "beta": 95.23, "gamma": 96.98}, "sites": [["Ni", "1a", 0, 0, 0], ["S", "2i", 0.6079, 0.2403, 0.8684], ["O", "2i", 0.3302, 0.5635, 0.2355], ["O", "2i", 0.2115, 0.7387, 0.9565], ["O", "2i", 0.2875, 0.9918, 0.1931], ["O", "2i", 0.27, 0.2098, 0.8852], ["O", "2i", 0.117, 0.7685, 0.5702], ["O", "2i", 0.1305, 0.26, 0.5097]], "relaxed_in": "r²SCAN+rVV10", "starting_structure": "a calculated one from the Alexandria database"}, "values": {"log_moment_slope_with_log_volume": 0.47, "hydrostatic_bulk_modulus_GPa": 12.9}, "ground_state": {"method": "r²SCAN+rVV10", "program": "dft", "energy_above_hull_meV_per_atom": 80, "magnetic_order": "antiferromagnetic"}, "notes_on_the_results": {"notes": ["With 2% less and more volume (steps of 0.02 in ln V), and the shape and atoms relaxed, in the same magnetic order, the pressure changes by +0.28 and −0.24 GPa, which is a bulk modulus of 12.9 GPa. Each 1% of volume changes a by 0.06%, b by 0.38% and c by 0.52%, and the angles too.", "The integral of the spin density's size, which is 0.28 μB per atom, changes by −1.09% when squeezed and by +0.78% when stretched, so d ln m/d ln V is 0.47.", "Its elastic constants didn't settle whether the structure is mechanically stable, and these results are for it with its symmetry kept.", "The remaining notes are on the crystal's structure and ground state.", "The crystal's relaxation moved far from the starting structure.", "The crystal's O₂ or O₃ groups have unpaired electrons, which r²SCAN+rVV10 spreads into a band. The superoxides of K, Rb and Cs are really insulators (Kováčik et al., 2012, arXiv:1206.1423), and this crystal may well be one too."]}, "run_times": {"this_property": ["r²SCAN+rVV10 relaxation in a fixed cell, 11 runs (30 atoms, 252 k-points, spin-polarised): from 57 s (2 steps) to 3.9 min (7 steps) on 16 vCPUs (AMD EPYC), summing to 27 min."]}}